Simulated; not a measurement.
{"formula": "ZnSO4", "space_group": "Pnma", "property": "point defect", "of": {"defect": "interstitial Zn"}, "method": {"name": "HSE06 supercell at one k-point, with the atoms held where r²SCAN left them after a search in PBEsol, and corrected for its size", "program": "VASP 6.6.1, with our DFT code for the band gap and the permittivities, and pydefect 0.10.1 for the correction"}, "notes": ["Only its likeliest places were calculated, so a lower one may have been missed. Only the nearest neighbours are listed, so longer bonds may be left out.", "The remaining notes are on the crystal's structure and ground state.", "The gap in r²SCAN is typically 20 to 30% too narrow, by our tests."], "caution": "Some of these results are doubtful; see the notes after them.", "structure": {"cell": {"a": 8.615, "b": 6.678, "c": 4.763}, "sites": [["Zn", "4a", 0, 0, 0], ["S", "4c", 0.1785, 0.25, 0.4709], ["O", "4c", 0.1261, 0.25, 0.7676], ["O", "4c", 0.353, 0.25, 0.453], ["O", "8d", 0.125, 0.0663, 0.3331]], "relaxed_in": "r²SCAN", "starting_structure": "a measured one from the Crystallography Open Database"}, "values": {"host_band_gap_eV": 6.23, "stable_charges": [2, 0], "further_charges_may_be_stable": true, "transition_levels": [{"charges": "+2/0", "above_valence_band_eV": 5.05, "below_conduction_band_eV": 1.18}]}, "ground_state": {"method": "r²SCAN", "program": "our DFT code", "energy_above_hull_meV_per_atom": 0, "magnetic_order": "none"}, "notes_on_the_results": {"notes": ["By its imaginary polar vibration the perfect crystal would distort at 0 K, and these numbers are for the undistorted form.", "Charges from +2 to 0 were calculated, in a supercell of 96 atoms whose images lie 10.9 Å apart. There, at one mean-value k-point, away from Γ, VASP relaxed eight defect structures with PBEsol, and then, with r²SCAN, the best at each charge that the defect held. A relaxation stops, often at its first step in the second functional, once it is predicted to gain under 4 meV more in the first or 8 meV in the second, and that gain is counted. One that runs out of steps may have up to 50 meV left. The size correction (after Kumagai and Oba) uses a static permittivity taken as 9 to 59 by axis. In our DFT code's perturbation theory with r²SCAN a polar vibration is imaginary, at 43i cm⁻¹, so the crystal has no static permittivity of its own, and that vibration is taken as real and very soft.", "VASP then ran HSE06 on three of the defect's structures and on the perfect cell, with the atoms held. Those are the states that were stable in r²SCAN or might become so, and the hybrid hasn't tested any other charge. The valence-band top is the perfect cell's highest level, moved by r²SCAN's step from its k-point to the true top, and the gap of 6.2 eV is HSE06's by our DFT code.", "As the Fermi level rises through the gap, the defect's charge goes from +2 to 0. (+2/0) lies 5.05 eV above the valence-band top and 1.18 eV below the conduction-band bottom. It takes more than one electron at once (negative U), and there the charge +1 lies 0.37 eV higher. No negative state was found to be stable in the gap.", "Counting from the valence-band top, the study from r²SCAN's energies, in the same gap, has (+2/0) at 4.99 eV.", "At a charge of +2, it has 5 O at 2.06 to 2.19 Å. At a charge of 0, it has 6 O at 2.30 to 2.80 Å and 2 Zn at 2.58 to 2.77 Å, and one O atom has moved 0.9 Å away from it.", "No run was made at a negative charge, since the search stops where PBEsol shows no level of the defect's own for more electrons, so such a state isn't ruled out.", "HSE06 often makes so wide a gap too narrow, by a few tenths of an eV or, in the widest, by over 2 eV, so levels may lie further from one edge or both than is given, and one just inside the true gap may be missed.", "Another form of this crystal is 2 meV per atom lower, so this one may be unstable to a distortion that this supercell can't hold."], "on_the_method": {"known_error": "This sort of defect wasn't checked systematically, but donors' levels deeper than 0.1 eV were 0.3 eV from measured ones on average, and anion vacancies' 0.5 eV."}}, "run_times": {"this_property": ["Our DFT code, r²SCAN single point (24 atoms, 36 k-points): 9 s on 4 vCPUs (Intel Xeon 6975P-C).", "Our DFT code, HSE06 single point (24 atoms, 24 k-points): 26 s on 16 vCPUs (AMD EPYC).", "Our DFT code, r²SCAN single point with band energies (24 atoms, 90 k-points, bands at 4 k-points): 14 s on 4 vCPUs (Intel Xeon).", "Our DFT code, r²SCAN DFPT Γ-point phonons, permittivity and Born charges with their ground state (24 atoms, 36 k-points, further k-points of its own for the field's response): 46 s on 16 vCPUs (AMD EPYC).", "pydefect, finite-size charge corrections, 10 runs: 3 s each on 4 vCPUs (AMD EPYC), summing to 30 s.", "Its runs, timed or not, include those on the perfect crystal, and the semilocal search for the defect's structures."]}}